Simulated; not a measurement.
{"title": "On bare hexagonal La₂O₃(0001), SiBr₄ converts the oxide: one La atom leaves with Br ligands, and the rest of the reagent stays", "sort": "conversion", "process": "A model of a step in thermal atomic layer etching. Materials and reagents are varied systematically, so this pair needn't be a known or workable etch.", "surface": "bare hexagonal La₂O₃(0001). The reacting atom is one of the top La atoms, chosen for its low coordination. It starts with 6 O as neighbours.", "notation": "Each energy is that of its equation's right side less the left, so it's negative where energy is released. What isn't in square brackets is a gas.", "series": [{"series": "On oxides, SiBr₄ converts the oxide: a metal atom leaves with Br ligands, and the rest of the reagent stays", "what_changes": "the surface", "here": "bare hexagonal La₂O₃(0001)"}], "method": {"slab": "The slab was cut from the bulk crystal, with 2 layers of five planes, of which the lowest is held. Its back is bare and relaxed. For this record DFT relaxed all but the 45 held atoms of the slab's 90 (La₃₆O₅₄), in a periodic cell of 11.79 by 11.79 Å at 120° (1.20 nm²) that is 30 Å high.", "dft": "Plane-wave PAW DFT in our DFT code, with a cutoff of 570 eV (around which the plane waves fade out), a 2×2 mesh of k-points shifted from Γ by 0.5 and 0.5 of a step, Gaussian smearing of 0.02 eV and a dipole correction. Each gas is one molecule in a box, at the same cutoff. Structures were converged on r²SCAN+rVV10's own forces, to 0.03 eV/Å unless a doubt says otherwise, by our optimiser, in which a learned potential only chooses the next point. Each energy is then a single point with a search for lower electronic states, magnetic ones included. The values in HSE06-D3(BJ), rev-vdW-DF2, RPBE and ωB97M-V are such single points on r²SCAN+rVV10's structures, and not those methods' own minima or saddles. RPBE has no dispersion term, so can put a state that dispersion binds, as it does a large adsorbed molecule, far too high.", "search": "Each changed surface was searched with the potential PET-MAD-S 1.6, learned from r²SCAN without spin, with D3(BJ) added, in 432 relaxations from random starts, short hot dynamics, ligands placed anew and hops of anions. Only forms in which every ligand is whole and bonded to some metal atom or the new centre, and no other metal atom has moved by over 1.6 Å, were counted. Those counts include a deeper search, from new starts and with more moves of anions, for the surface with 1 Si in place of its La atom, and 1 Br adsorbed. Molecules' shapes and spins were searched with the learned potential OrbMol-v2. DFT relaxed the lowest one or few of each, and its own lowest is given. A lower form may exist."}, "known_errors": ["This sort of step hasn't been checked against measurements on surfaces.", "A search with twice the effort and another seed led DFT to a form of one of the changed surfaces over 0.1 eV lower in 11 of 46 repeated cases (by up to 1.33 eV). Those repeats were made without any deeper search. On halides, slabs with 1.5 to 2.1 times the atoms changed 12 cases' energies by 0.076 eV on average (2.1% of their mean size), and by at most 0.22. VASP, on the same structures and where it found the same total moments, changed 26 cases' energies by 0.035 eV on average (1.3% of their mean size), and by at most 0.18. A finer k-mesh changed 24 cases' energies by 0.007 eV on average (0.2% of their mean size), and by at most 0.08.", "With two or more ligands on the atom, one search alone can miss a far lower form. ", "Molecules and crystals passed our check of the changes between like cases, against measured or tabulated enthalpies, which include the vibrations that these energies lack. r²SCAN+rVV10's mean errors, with their shares of the enthalpies' mean size, were 0.17 eV (5%) for 19 sublimations of halides, 0.10 eV (9%) for 13 gaseous dimers and adducts, 0.31 eV (33%) for 9 gas reactions that each exchange two to four F for Cl (half of it from InF₃ alone) and 0.33 eV (35%) for 4 reactions that form gaseous acetylacetonates. In the first two groups its values mostly lie above the enthalpies. On r²SCAN+rVV10's structures the four shares were 4, 8, 50 and 52% in HSE06-D3(BJ); 11, 10, 39 and 46% in rev-vdW-DF2; 43, 42, 41 and 53% in RPBE; 4, 5, 35 and 24% in ωB97M-V.", "Energies are electronic ones, extrapolated to no smearing, with no zero-point, thermal or entropy terms and no spin–orbit coupling. They hold for this slab and coverage, and the slab's size wasn't varied for this case.", "These are differences between minima. No barrier was calculated, nor any decomposition of the ligands, and each gas is the one written molecule, though some would condense or form larger ones.", "A conversion counts from the free reagent and the bare surface, so it includes the binding of all that stays. The merely adsorbed reagent may lie far lower, so a negative value doesn't show that the oxide is etched."], "values": [{"quantity": "energy of the conversion", "definition": "[the starting surface] + SiBr₄ → [the surface with 1 Si in place of its La atom, and 1 Br adsorbed] + LaBr₃", "eV": {"r²SCAN+rVV10": -1.8, "HSE06-D3(BJ)": -1.8, "rev-vdW-DF2": -1.37, "RPBE": -1.66, "ωB97M-V": -1.74}, "agreement": "The 4 methods with dispersion agree on the sign, and span 0.43 eV, or 24% of r²SCAN+rVV10's value. RPBE, without dispersion, has the same sign as r²SCAN+rVV10."}], "notes": ["In the converted surface, 1 of the surface's own O has changed site. That state's energy includes this, on which the methods can differ much."], "states": {"about": "All of these are r²SCAN+rVV10's, unless a key names another method. An atom's number is its place in the cell, and a bonded neighbour is any atom within about 1.3 times the sum of the covalent radii. A slab's gap and edges are those of the whole thin slab at its k-points, surface states and underside included, so they aren't the material's own. Those points omit Γ, so they can overstate even the slab's gap, and serve only to compare states. Where a molecule has no bound empty level, its LUMO is a state of its box. The dipole is the whole cell's, and is positive where its positive end is on top. Numbers differ from state to state. Positions are those of the reacting atom, its ligands and their bonded neighbours, or of the atoms around a vacancy, with the vacuum along +z.", "each": [{"state": "the starting surface", "formula": "La₃₆O₅₄", "bonded_neighbours_Å": {"La78": "O87 2.35, O90 2.35, O86 2.35, O69 2.72, O70 2.72, O72 2.72"}, "bonds_that_tie_it_to_the_surface_Å": {"La78": [2.35, 2.35, 2.35, 2.72, 2.72, 2.72]}, "bader_charges_e": {"La78": 2.09}, "gap_eV": {"r²SCAN+rVV10": 4.45, "HSE06-D3(BJ)": 5.39}, "band_edges_from_the_vacuum_eV": {"r²SCAN+rVV10": {"highest_filled": -5.74, "lowest_empty": -1.29}, "HSE06-D3(BJ)": {"highest_filled": -6.37, "lowest_empty": -0.98}}, "dipole_e_Å": 0.01, "positions_Å": "O69 0.00 6.80 14.16; O70 1.96 10.20 14.16; O72 3.92 6.80 14.16; La78 1.96 7.94 15.67; O86 1.96 5.67 16.27; O87 0.00 9.07 16.27; O90 3.92 9.07 16.27"}, {"state": "SiBr₄", "formula": "SiBr₄", "bonded_neighbours_Å": {"Si1": "Br4 2.19, Br3 2.19, Br5 2.19, Br2 2.19"}, "bader_charges_e": {"Si1": 2.72, "Br5": -0.68}}, {"state": "the surface with 1 Si in place of its La atom, and 1 Br adsorbed", "formula": "La₃₅SiO₅₄Br", "other_starts_relaxed_by_dft_lie_higher_by_eV": [0.24, 0.24], "bonded_neighbours_Å": {"Si90": "O89 1.59, O86 1.64, O85 1.65, O69 1.74"}, "bonds_that_tie_it_to_the_surface_Å": {"Si90": [1.59, 1.64, 1.65, 1.74]}, "ligands'_bonds_to_metal_atoms_Å": ["Br: Br91–La78 3.03, Br91–La80 3.03"], "bader_charges_e": {"Si90": 3.27, "Br91": -0.75}, "gap_eV": {"r²SCAN+rVV10": 3.99, "HSE06-D3(BJ)": 5.09}, "band_edges_from_the_vacuum_eV": {"r²SCAN+rVV10": {"highest_filled": -5.95, "lowest_empty": -1.95}, "HSE06-D3(BJ)": {"highest_filled": -6.6, "lowest_empty": -1.51}}, "dipole_e_Å": -0.33, "positions_Å": "O69 -0.14 6.73 14.28; La78 3.83 11.41 15.70; La80 5.90 7.83 15.70; O85 1.62 6.06 16.08; O86 0.17 8.57 16.08; O89 2.13 8.03 14.33; Si90 1.06 7.41 15.33; Br91 3.90 9.05 17.61"}, {"state": "LaBr₃", "formula": "LaBr₃", "bonded_neighbours_Å": {"La1": "Br4 2.73, Br3 2.73, Br2 2.73"}, "bader_charges_e": {"La1": 1.98, "Br2": -0.66, "Br3": -0.66, "Br4": -0.66}, "homo_lumo_gap_eV": {"r²SCAN+rVV10": 4.27, "HSE06-D3(BJ)": 4.94}, "positions_Å": "La1 8.39 8.43 8.43; Br2 6.13 8.00 6.96; Br3 9.91 6.24 9.02; Br4 9.73 10.76 7.95"}]}, "run_times": ["r²SCAN+rVV10 relaxation in our DFT code, with the learned potential PET-MAD choosing the steps, 4 runs (90 to 91 atoms): 78 to 163 s each on 16 vCPUs (AMD EPYC).", "r²SCAN+rVV10 single point in our DFT code, with a search for lower electronic states, 4 runs (90 to 91 atoms): 175 to 208 s each on 16 vCPUs (AMD EPYC).", "search for low forms with the learned potential PET-MAD and D3(BJ), 4 runs (91 to 92 atoms): 927 to 3,362 s each on 16 vCPUs (AMD EPYC, Intel Xeon).", "search for low forms with the learned potential PET-MAD and D3(BJ) (90 atoms): 1,950 s on 32 vCPUs (AMD EPYC).", "rev-vdW-DF2 single point in our DFT code, with a search for lower electronic states, 2 runs (90 to 91 atoms): 117 to 155 s each on 16 vCPUs (AMD EPYC).", "RPBE single point in our DFT code, with a search for lower electronic states, 2 runs (90 to 91 atoms): 113 to 143 s each on 16 vCPUs (AMD EPYC).", "HSE06-D3(BJ) single point in our DFT code, with a search for lower electronic states, 2 runs (90 to 91 atoms): 27 to 36 s each on one H200.", "ωB97M-V single point in our DFT code, with a search for lower electronic states, 2 runs (90 to 91 atoms): 82 to 90 s each on one H200.", "search for a molecule's low forms with the learned potential OrbMol-v2, 2 runs (4 to 5 atoms): 10 s each on 8 vCPUs (AMD EPYC).", "r²SCAN+rVV10 relaxation of a molecule in our DFT code, with the learned potential OrbMol-v2 choosing the steps, 2 runs (4 to 5 atoms): 16 s each on 16 vCPUs (AMD EPYC).", "r²SCAN+rVV10 single point of a molecule in our DFT code, with a search for lower electronic states, 2 runs (4 to 5 atoms): 37 to 38 s each on 8 vCPUs (AMD EPYC).", "rev-vdW-DF2 single point of a molecule in our DFT code, with a search for lower electronic states, 2 runs (4 to 5 atoms): 20 to 27 s each on 8 vCPUs (AMD EPYC).", "RPBE single point of a molecule in our DFT code, with a search for lower electronic states, 2 runs (4 to 5 atoms): 10 to 13 s each on 8 vCPUs (AMD EPYC).", "HSE06-D3(BJ) single point of a molecule in our DFT code, with a search for lower electronic states, 2 runs (4 to 5 atoms): 11 to 12 s each on one H200.", "ωB97M-V single point of a molecule in our DFT code, with a search for lower electronic states (5 atoms): 17 s on one H100.", "ωB97M-V single point of a molecule in our DFT code, with a search for lower electronic states (4 atoms): 15 s on one H200."]}